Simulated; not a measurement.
{"formula": "As2Se2S", "space_group": "C2/m", "property": "point defect", "of": {"defect": "S on As's site", "site": ["As", "4i", 0.1076, 0, 0.4223]}, "method": {"name": "HSE06 supercell at one k-point, with the atoms held where r²SCAN+rVV10 left them after a search in PBEsol, and corrected for its size", "program": "VASP 6.6.1, with our DFT code for the band gap and the permittivities, and pydefect 0.10.1 for the correction", "known_error": "This sort of defect wasn't checked systematically, but donors' levels deeper than 0.1 eV were 0.3 eV from measured ones on average, and anion vacancies' 0.5 eV."}, "notes": ["Charges from +1 to −3 were calculated, in a supercell of 50 atoms whose images lie 9.5 Å apart. There, at one mean-value k-point, away from Γ, VASP relaxed 21 defect structures with PBEsol, and then, with r²SCAN+rVV10, the best at each charge that the defect held. A relaxation stops, often at its first step in the second functional, once it is predicted to gain under 4 meV more in the first or 8 meV in the second, and that gain is counted. One that runs out of steps may have up to 50 meV left. The size correction (after Kumagai and Oba) uses a static permittivity of 11 to 180 by axis. Of two sites it is on the one that is lowest at a charge of +1, by 0.29 eV in PBEsol. Its other charges were started only there, and on another site its levels may differ.", "Only the nearest neighbours are listed, so longer bonds may be left out."], "caution": "The crystal's structure or ground state is in some doubt; see the notes after the results.", "structure": {"cell": {"a": 13.73, "b": 3.672, "c": 9.455, "beta": 95.85}, "sites": [["As", "4i", 0.1076, 0, 0.4223], ["As", "4i", 0.2938, 0, 0.8689], ["Se", "4i", 0.2672, 0, 0.3302], ["Se", "4i", 0.4758, 0, 0.7204], ["S", "4i", 0.1431, 0, 0.9568]], "relaxed_in": "r²SCAN+rVV10", "starting_structure": "a calculated one, made by putting other elements into a structure from the Materials Project or the Crystallography Open Database and relaxing it with the learned potential PET-OMat"}, "values": {"host_band_gap_eV": 1.11, "stable_charges": [1, -1, -3], "further_charges_may_be_stable": true, "transition_levels": [{"charges": "+1/-1", "above_valence_band_eV": 0.27, "below_conduction_band_eV": 0.84}, {"charges": "-1/-3", "above_valence_band_eV": 0.8, "below_conduction_band_eV": 0.31}]}, "ground_state": {"method": "r²SCAN+rVV10", "program": "our DFT code", "energy_above_hull_meV_per_atom": 36, "magnetic_order": "none"}, "notes_on_the_results": {"notes": ["VASP then ran HSE06 on five of the defect's structures and on the perfect cell, with the atoms held. Those are the states that were stable in r²SCAN or might become so, and the hybrid hasn't tested any other charge. The valence-band top is the perfect cell's highest level, moved by r²SCAN's step from its k-point to the true top, and the gap of 1.1 eV is HSE06's by our DFT code.", "As the Fermi level rises through the gap, the defect's charge goes from +1 to −1, then −3. (+1/−1) lies 0.27 eV above the valence-band top and 0.84 eV below the conduction-band bottom. It takes more than one electron at once, but there the charge 0 lies 0.00 eV higher, so near that a negative U isn't shown. (−1/−3) lies 0.80 eV above the valence-band top and 0.31 eV below the conduction-band bottom. It takes more than one electron at once (negative U), and there the charge −2 lies 0.39 eV higher.", "Counting from the valence-band top, the study from r²SCAN+rVV10's energies, in the same gap, has (+1/−1) at 0.23 eV; (−1/−3) at 0.73 eV.", "At a charge of +1, it has 3 Se at 2.27 to 2.31 Å, where As had 3 Se at 2.44 to 2.49 Å, and lies 0.3 Å off the site. At a charge of −1, it has 2 Se at 2.22 Å, where As had 3 Se at 2.44 to 2.49 Å (of which 1 Se is now 3.25 Å away), and lies 0.7 Å off the site. At a charge of −3, it has 1 Se at 2.21 Å and 1 As at 2.37 Å, where As had 3 Se at 2.44 to 2.49 Å (of which 2 Se are now 2.80 to 3.47 Å away), and lies 1.3 Å off the site.", "The remaining notes are on the crystal's structure and ground state.", "Another structure of this formula, one from our own calculations in space group P1, whose strongest bonds, judged by their lengths, form layers, lies 34 meV per atom below the crystal.", "At its size, the gap in r²SCAN+rVV10 is typically 20 to 40% too narrow, by our tests, and can be under half the real one."]}, "run_times": {"this_property": ["Our DFT code, r²SCAN single point, 2 runs (10 atoms): 9 s (40 k-points) and 16 s (160 k-points) on 4 vCPUs (AMD EPYC).", "Our DFT code, r²SCAN single point with band energies (10 atoms, 108 k-points, bands at 159 k-points): 14 s on 16 vCPUs (AMD EPYC).", "Our DFT code, r²SCAN single point with band energies, 4 runs (10 atoms): from 14 s (108 k-points, bands at 20 k-points) to 19 s (96 k-points, bands at 4 k-points) on 4 vCPUs (AMD EPYC), summing to 66 s.", "Our DFT code, HSE06 single point with band energies (10 atoms, 81 k-points, bands at 10 k-points): 3.9 min on 16 vCPUs (AMD EPYC).", "Our DFT code, r²SCAN DFPT Γ-point phonons, permittivity and Born charges with their ground state (10 atoms, 108 k-points, 525-point k-mesh for the density and further k-points of its own for the field's response): 4.3 min on 16 vCPUs (AMD EPYC).", "Our DFT code, r²SCAN DFPT Γ-point phonons with their ground state (10 atoms, 432 k-points): 2.0 min on 16 vCPUs (AMD EPYC).", "pydefect, finite-size charge corrections, 26 runs: 2 to 4 s each on 4 vCPUs, summing to 88 s.", "Its runs, timed or not, include those on the perfect crystal, and the semilocal search for the defect's structures."]}}